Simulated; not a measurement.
{"formula": "Cs2NaBiF6", "space_group": "Fm-3m", "property": "surface energy and band edges", "of": {"face": "(1 1 1)", "termination": "half a plane of Na, with CsF3 at 1.33 Å beneath it as cut"}, "method": {"name": "r²SCAN on a slab, with HSE06 for the band edges that are marked so", "program": "dft", "known_error": "In our tests on ten faces, ionisation energies were on average 0.4 eV off in HSE06 and 0.8 in r²SCAN, and up to 1.1 and 1.7 too low (MgO), and seven faces' affinities 0.3 and 0.4 eV off on average, and up to 0.9 and 1.2; the surface energy is untested."}, "notes": ["The band edges are the crystal's own, and leave out the face's states in the gap.", "The cut leaves half of one plane on each side, and a face that ends in a whole plane can have very different values.", "The cut breaks 16.5 Cs–F (3.24 Å) and 8.3 Na–F (2.31 Å) bonds per nm², for the two new faces together.", "The slab is bare and stoichiometric. A learned potential (PET-OMat) chose its cut and starting positions, from which r²SCAN relaxed it, with its middle held. A reconstruction may have been missed.", "The remaining notes are on the crystal's structure and ground state.", "Without spin–orbit coupling, the gap in r²SCAN of a compound of Pb, Bi or Po can be far wider than the real one, as it is in PbTe and Bi₂Te₃.", "With spin–orbit coupling a gap in r²SCAN is usually too narrow, so it needn't be nearer the real one than the gap without."], "values": {"surface_energy_J_per_m2": 0.38, "ionisation_energy_eV": 5.31, "electron_affinity_eV": -0.25, "ionisation_energy_hse06_eV": 6.0, "electron_affinity_hse06_eV": -0.45, "filled_surface_states_above_valence_top_eV": 0.12, "tensile_surface_stress_averaged_over_directions_N_per_m": -0.3, "outer_atoms_move_out_from_slab_middle_A": {"Na": -0.29}}, "structure": {"cell": {"a": 9.154}, "sites": [["Cs", "8c", 0.25, 0.25, 0.25], ["Na", "4a", 0, 0, 0], ["Bi", "4b", 0.5, 0.5, 0.5], ["F", "24e", 0.2524, 0, 0]], "relaxed_in": "r²SCAN", "starting_structure": "a measured one from the Crystallography Open Database", "slab": {"atoms": 80, "thickness_A": 21.1, "surface_cell": {"a": 6.47, "b": 11.21, "gamma": 90.0}}}, "ground_state": {"method": "r²SCAN", "program": "dft", "energy_above_hull_meV_per_atom": 0, "magnetic_order": "none"}, "notes_on_the_results": {"notes": ["The slab's lowest empty level lies 0.7 eV below the crystal's conduction band. It isn't counted as a state of the face, since it is bound by under 0.7 eV, if at all, and so probably spreads into the vacuum.", "The values leave out spin–orbit coupling, which takes the crystal's gap from 5.56 to 4.33 eV, and can move both band edges."]}, "run_times": {"this_property": ["The learned potential PET-OMat, first guess at the structure, which DFT may not use (10 atoms): 7 s on 4 vCPUs (Intel Xeon).", "The learned potential PET-OMat, screening and relaxations of candidate slabs, 3 runs (at most 128 atoms): from 69 s (1 face) to 4.9 min (8 faces) on 16 vCPUs (AMD EPYC), summing to 8.2 min.", "r²SCAN single point, 8 runs (cell with vacuum): from 20 s (40 atoms, 12 k-points) to 45 s (60 atoms, 12 k-points) on 16 vCPUs, summing to 4.4 min.", "r²SCAN single point, 8 runs: from 7 s (10 atoms, 96 k-points) to 69 s (30 atoms, 16 k-points, cell with vacuum) on 4 vCPUs (Intel Xeon), summing to 4.1 min.", "r²SCAN relaxation in a fixed cell, 8 runs (cell with vacuum): from 10 s (30 atoms, 9 k-points, 5 steps) to 92 s (40 atoms, 6 k-points, 6 steps) on 16 vCPUs, summing to 6.0 min.", "r²SCAN single point with band energies, 4 runs (cell with vacuum): from 48 s (50 atoms, 16 k-points, bands at 16 k-points) to 96 s (80 atoms, 8 k-points, bands at 14 k-points) on 16 vCPUs (Intel Xeon), summing to 4.5 min.", "r²SCAN single point with band energies, 2 runs (10 atoms, bands at 1 k-point): 3 s (3×3×3 k-mesh) and 4 s (4×4×4 k-mesh) on 4 vCPUs (Intel Xeon).", "HSE06 single point with band energies (10 atoms, 3×3×3 k-mesh, bands at 3 k-points): 13 s on 16 vCPUs (Intel Xeon).", "HSE06 single point, 4 runs (4 k-points, cell with vacuum): from 18 s (30 atoms) to 1.8 min (60 atoms) on 16 vCPUs, summing to 3.2 min.", "Together these used 7.4 vCPU-hours.", "These runs were for 4 cuts of its faces together."]}}